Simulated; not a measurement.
{"formula": "Cs2AgSrF6", "space_group": "I4/mmm", "property": "refractive index and optical absorption", "method": {"name": "r²SCAN by independent particles, moved to HSE06's gap, without excitons, local fields, phonons or spin–orbit coupling", "program": "dft", "known_error": "We have no test on magnets, and in our tests on 54 other crystals with direct gaps over 1.2 eV, it missed the refractive index measured below the gap by 3% on average."}, "notes": ["The onsets share the error of HSE06's gap. We have no test on such magnets, and in our tests on 44 magnetic insulators of 3d metals HSE06 missed the measured gap by 0.7 eV on average.", "The remaining notes are on the crystal's structure and ground state.", "r²SCAN can choose the wrong magnetic order, or give one to a crystal that really has none."], "caution": "Some of these results are doubtful; see the notes after them.", "values": {"refractive_index_at_long_wavelengths": 1.57, "electronic_permittivity": 2.47, "refractive_index_at_589_nm": 1.61, "refractive_index_at_589_nm_by_polarisation": {"across c": 1.59, "along c": 1.64}, "birefringence_at_long_wavelengths": 0.051, "birefringence_at_589_nm": 0.06, "abbe_number": null, "onset_of_direct_absorption_at_1_per_μm_eV": 2.66, "onset_above_band_gap_eV": 0.03, "onset_of_direct_absorption_at_10_per_μm_eV": 3.05, "direct_absorption_at_589_nm_per_μm": 0, "efficiency_of_an_ideal_solar_cell_0.5_μm_thick_by_direct_absorption_percent": 3.1}, "structure": {"cell": {"a": 6.616, "c": 8.928}, "sites": [["Cs", "4d", 0, 0.5, 0.25], ["Ag", "2a", 0, 0, 0], ["Sr", "2b", 0, 0, 0.5], ["F", "4e", 0, 0, 0.2316], ["F", "8h", 0.247, 0.247, 0]], "relaxed_in": "r²SCAN", "starting_structure": "a calculated one from the Alexandria database"}, "ground_state": {"method": "r²SCAN", "program": "dft", "energy_above_hull_meV_per_atom": 57, "magnetic_order": "antiferromagnetic"}, "notes_on_the_results": {"notes": ["Every transition is moved up by 1.77 eV, which makes the least direct gap 2.63 eV, as in HSE06. That is also its band gap.", "The transition across r²SCAN's least direct gap is forbidden or nearly so: its Kane energy 2|p|²/m is under 0.01 eV. No transition at that point up to 3.0 eV higher has a mean Kane energy of 1 eV.", "Up to 10 eV, the mean ε₂, smoothed by 0.1 eV, has peaks of 0.93 at 3.2 eV, 1.1 at 5.1 eV and 2.9 at 6.1 eV.", "The mean index rises by 0.0458 from 656 to 486 nm, for an Abbe number of 13.2, which doesn't count, since the crystal absorbs at or near those wavelengths.", "Sunlight (AM1.5G) offers 4.8 mA/cm² above the band gap of 2.63 eV, of which a film 500 nm thick on a mirror, with no reflection at its front, absorbs 1.4. With only the radiative loss of a perfect absorber with that gap, a film's efficiency would be 3.1%. That is as uncertain as the absorption near the edge.", "The shift exceeds the gap that it corrects, so the strength of the absorption near the edge is uncertain. Where that absorption is strong, the index is uncertain too, even at long wavelengths. In a magnet one shift for all transitions is crude, and those within an ion's own shell, which colour many such crystals, are missing.", "The order of its spins splits polarisations that the given structure makes alike, so the spread of the onsets is unsure, and the birefringence may owe something to that order.", "The remaining notes are on the crystal's structure and ground state.", "Without a U, the gap in r²SCAN of a compound with moments on an open d shell can be several times too narrow."]}, "run_times": {"this_property": ["HSE06 single point with band energies (20 atoms, 24 k-points, bands at 7 k-points, spin-polarised): 2.5 min on 16 vCPUs (Intel Xeon).", "r²SCAN single point with independent-particle optics (20 atoms, 108 k-points, 175 bands, k·p interpolation between the k-points, spin-polarised): 2.9 min on 16 vCPUs (Intel Xeon).", "r²SCAN single point with independent-particle optics (20 atoms, 108 k-points, 1 k-point for the optics, 38 empty bands, spin-polarised): 29 s on 16 vCPUs (Intel Xeon).", "Together these used 95 vCPU-minutes."]}}